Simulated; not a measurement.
{"formula": "Mg2RhAl", "space_group": "P4mm", "property": "optical response and colour of a metal", "method": {"name": "r²SCAN", "program": "dft", "known_error": "In our tests on 21 metals, its reflectance near 633 nm missed the measured one by 4 percentage points in the median, but by 19 to 28 in copper, TiN and AuAl₂, and in an earlier test by 38 in VN."}, "notes": ["The spectrum is that of independent particles, without local fields or spin–orbit coupling. The free electrons' damping isn't calculated, but taken as 0.1 eV. The transitions between bands are smeared by 0.1 eV, and their lifetimes, which would smooth peaks and dips, are left out.", "A reflectance is a flat surface's at normal incidence, and the colour is that of its mirror reflection in daylight. They and ε are means over polarisations. The film is free-standing and has that mean ε, and the sunlight is AM1.5G. The sphere is far smaller than the wavelength, and a value for a range is a mean over photon energy. The dip is the lowest clear local minimum from 390 to 750 nm, and its place is only rough.", "The lowest plasmon is taken as the first energy at which ε₁ rises through zero with an ε₂ under 2, or under 5 if that zero is sharp. The strongest peak of energy loss can lie far higher. Over 8 eV ε₁ often grazes zero, so the plasmon can be many eV wide, and another zero could have counted. Its energy hasn't been tested against measurement."], "values": {"unscreened_plasma_energy_of_free_electrons_eV": 4.79, "least_unscreened_plasma_energy_over_polarisations_eV": 4.53, "polarisation_of_plasmon_and_onset": "along c", "lowest_plasmon_eV": 13.33, "interband_onset_eV": null, "reflectance_percent": {"450 nm": 60, "550 nm": 58, "633 nm": 54, "650 nm": 55}, "permittivity_at_633_nm": {"ε1": -2.7, "ε2": 17}, "dip_in_reflectance": {"wavelength_nm": 620, "reflectance_percent": 54}, "interband_ε2": {"0.5 eV": 26, "0.75 eV": 50, "1 eV": 48, "1.25 eV": 40, "1.5 eV": 27, "2 eV": 17, "3 eV": 12, "5 eV": 4.8}, "plasmonic_quality_−ε1/ε2_at_633_nm": 0.16, "colour_CIELAB": {"L*": 80, "a*": -2, "b*": -2, "C*": 3}, "sunlight_absorbed_by_an_opaque_piece_percent": 36, "daylight_through_a_10_nm_film_percent": 22, "width_of_hyperbolic_range_eV": 0.0, "absorption_of_a_small_sphere_in_water_um2_per_um3": {"400 to 700 nm": 16, "700 to 1350 nm": 4.7}, "mean_interband_ε2_from_800_to_2500_nm": 41}, "structure": {"cell": {"a": 3.12, "c": 7.044}, "sites": [["Mg", "1a", 0, 0, 0], ["Mg", "1b", 0.5, 0.5, 0.3195], ["Rh", "1a", 0, 0, 0.5576], ["Al", "1b", 0.5, 0.5, 0.726]], "relaxed_in": "r²SCAN", "starting_structure": "a calculated one from the Alexandria database"}, "ground_state": {"method": "r²SCAN", "program": "dft", "energy_above_hull_meV_per_atom": 103, "magnetic_order": "none"}, "notes_on_the_results": {"notes": ["The free electrons' plasma energy is 4.79 eV (4.5 across c and 5.3 along c). The plasmon is given for light polarised along c, where the crystal conducts best. That polarisation's ε₁ first rises through zero at 0.65 eV, but with an ε₂ of 52 that is too damped to count as a plasmon. The lowest zero that is sharp, or has little loss, is the plasmon at 13.33 eV.", "Up to 8 eV, the mean ε₂ of the transitions between bands has a local peak of 50 at 0.9 eV. For light polarised along c, the ε₂ of the transitions between bands is already over 1 at 0.3 eV, the lowest energy that is looked at, so no onset is given. A clear window, in which it stays under 1 just above the plasmon, is looked for only where the plasmon lies under 5 eV.", "At 633 nm, by axis, ε is 1.1 + 16i across c and −10 + 20i along c. Depending on the polarisation, it reflects 48% across c and 65% along c, a contrast of 17 points.", "The absorption of a small sphere of it in water has no strong, clear peak between 0.5 and 5 eV, but rises to 112 μm² per μm³ by 5 eV. The sphere's plasmon needs ε₁ near −3.5 and a small ε₂.", "From 1.91 eV to 2.18 eV, ε₁ is negative for one polarisation and positive for another, and that is the widest of several such stretches. But to count as hyperbolic it has to be larger in size than ε₂ in both, and no such range is 0.05 eV wide. Within that stretch it comes nearest at 2.04 eV, where ε is 2.1 + 18i across c and −8.9 + 20i along c."]}, "run_times": {"this_property": ["r²SCAN single point with independent-particle optics (4 atoms, 800 k-points, 400-point k-mesh for the optics, 47 bands, k·p interpolation between the k-points): 39 s on 4 vCPUs (Intel Xeon)."]}}